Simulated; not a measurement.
{"material": "amorphous SiO₂/largely crystalline HfO₂ with an oxide layer of 75% Tm and 25% C", "family": "dipole layers between amorphous silica and largely crystalline hafnia", "design": {"dopant": "Tm", "codopant": "C", "share": 25}, "added_cations_1e14_per_cm2": {"C": 1.81, "Tm": 5.44}, "method": "Learned potentials made this structure. NEP89 quenched the two films, and PET-MAD relaxed them, and then, with every mass set to 25 u, melted the middle of the stack at 5000 K, held it at 3200 K for 4.5 ps, cooled it to 1400 K in 9 ps and then to 100 K, and relaxed it. r²SCAN in our DFT code at 500 eV (PAW, Γ point, dipole correction) then relaxed it for up to 12 steps, towards 0.12 eV/Å. Atoms tagged 0 stayed where the potentials put them, and those tagged 2 moved as one body. The undoped stacks' and crystalline oxides' values were calculated beforehand in our DFT code, with the same PAW files. A threshold shift is the vacuum step of a blank, which is the same stack with a layer of HfO₂, less this stack's. The learned potential is poor for open 4f shells, so it melted Lu in place of Tm, and only the DFT relaxation tells the two apart. There Tm is trivalent, with its 4f electrons held in the core, so their levels are left out of the gap. In trials with C alone, no chain of bonds joined the silica to the hafnia in 12 of 16 cells. The shift of such a cell is that of two separate faces with the oxide between them, and not of a bonded gate stack. About half of the carbon was free CO₂.", "check_against_measurements": "This method missed its check: for six elements, differences between mean shifts were 0.32 V off, where 0.25 was allowed and predicting no change gives 0.44. That supports a large change's direction, and not its size. The other quantities are unchecked. No measured shift was compared for C. No measured shift was compared for Tm.", "limits": "There is no silicon channel, gate metal or fixed charge, and the layer was put at the interface by hand. The potentials have no explicit long-range electrostatics. PET-MAD's energies favour large dipoles more than r²SCAN's do, so it probably exaggerates differences between layers. The slab's free faces can set its gap. The melt's height is fixed by an assumed volume for each oxide, which the added thickness mostly repeats.", "note": "This is one small glass. Its step scatters from glass to glass by 0.6 to 1.2 V, depending on the layer, so only the mean of many is a prediction. A state's shares are as our DFT code divides it among the atoms, and another division would give other shares.", "caution": "Some of these results are doubtful; see the notes after them.", "zero_of_the_shifts": "The blank only adds HfO₂ to HfO₂, which should shift nothing, yet its vacuum step lies 0.26 ± 0.05 V from that of the stack with no layer, for an unknown cause. So the zero of these shifts is unsure by about that much, and those from the blank were mostly more negative than the measured ones.", "threshold_shift_of_all_cells_V": {"mean": -0.318, "standard_error": 0.092, "cells": 124, "mean_from_the_stack_with_no_layer": -0.047}, "r2SCAN": {"vacuum_step_hafnia_less_silica_eV": -1.962, "slab_gap_eV": 3.902, "highest_filled_state_shares": {"O": 0.95, "Si": 0.04, "Hf": 0.0, "Tm": 0.02, "C": 0.0}, "lowest_empty_state_shares": {"O": 0.4, "Si": 0.0, "Hf": 0.6, "Tm": 0.0, "C": 0.0}, "threshold_shift_V": 0.369, "largest_force_left_eV_per_angstrom": 0.432, "dopants": {"C": {"effective_coordination_number": 2.46, "oxygen_bond_angstrom": 1.223, "share_of_its_oxygens_on_Si": 0.0, "share_of_its_oxygens_on_Hf": 0.2}, "Tm": {"effective_coordination_number": 5.29, "oxygen_bond_angstrom": 2.194, "share_of_its_oxygens_on_Si": 0.46, "share_of_its_oxygens_on_Hf": 0.5}}, "Si_O_Si_bridges": 41, "oxygens_on_one_Si": 14, "O_O_bonds": 0}, "structure_from_the_learned_potentials": {"cell_angstrom": [10.5, 10.5, 29.0], "elements": "O O O Si O O Si O O Si Si Si O O Si Si O Si O Si O Si Si Si O O Si O Si O O O Si Si O O Si O O Si O O Si O O O O O O O O O O Si O Si Si O O Si O O O O O O O O Si O O O O O O O Hf Hf Hf Hf Hf Hf O Hf O Hf O O O O Hf O Hf O O O Hf O O Hf O O O O O O Hf Hf O O O O Hf Hf O O O O O O O O O O Hf O O O O O Hf Hf Hf Hf O Hf O Hf O O O O O Hf O Tm C O O O O Tm O O Tm O Tm O O O Tm C O Tm O", "tags": "100100001000001110111101111100100010100001000010111100110001100001110101211222212111111212221122221122111111212121212111212221212211222212121221111111111111111111111", "positions_angstrom": [[1.111, 0.384, 12.833], [1.394, 6.51, 7.28], [8.62, 4.161, 5.022], [0.167, 9.595, 13.136], [8.257, 10.079, 8.562], [5.277, 7.773, 5.494], [3.845, 8.242, 6.062], [9.301, 0.424, 6.46], [5.218, 8.305, 10.028], [4.896, 7.31, 8.773], [1.675, 0.043, 8.648], [8.517, 4.153, 8.15], [9.757, 8.275, 7.194], [2.667, 0.768, 7.611], [0.298, 7.45, 11.141], [6.252, 1.64, 12.314], [6.869, 0.308, 11.601], [6.628, 7.547, 6.348], [4.113, 6.046, 9.387], [1.025, 1.062, 11.34], [3.906, 2.28, 9.655], [8.137, 6.754, 12.635], [4.367, 3.67, 6.065], [5.494, 7.998, 11.586], [7.82, 9.197, 17.963], [7.587, 5.276, 12.306], [7.333, 4.272, 11.046], [10.466, 8.981, 11.616], [2.022, 5.938, 5.897], [6.277, 7.185, 7.915], [9.601, 6.684, 11.974], [3.202, 4.806, 5.93], [3.911, 0.792, 6.6], [8.727, 9.536, 7.112], [6.54, 2.327, 9.347], [3.847, 7.892, 7.666], [10.011, 0.76, 19.371], [3.892, 2.138, 5.642], [4.679, 3.568, 7.654], [0.535, 7.675, 8.0], [0.061, 2.708, 6.191], [7.309, 2.82, 11.812], [7.195, 4.681, 5.693], [7.486, 8.92, 6.28], [1.434, 8.998, 8.244], [0.747, 5.16, 5.18], [8.613, 1.214, 18.655], [3.81, 9.864, 5.819], [0.118, 7.203, 9.527], [10.016, 1.374, 10.964], [7.113, 7.864, 11.847], [2.023, 2.331, 11.539], [7.202, 4.192, 7.23], [10.064, 4.243, 5.842], [5.883, 4.695, 10.516], [4.477, 5.38, 10.809], [5.148, 2.332, 8.583], [7.341, 6.294, 5.631], [0.371, 0.977, 8.447], [3.522, 2.696, 11.156], [1.903, 0.143, 10.243], [2.702, 7.331, 5.308], [9.688, 4.899, 7.293], [8.979, 2.593, 8.267], [5.714, 4.137, 5.215], [9.23, 9.873, 13.792], [3.457, 4.316, 11.372], [8.324, 4.522, 9.747], [9.943, 1.676, 7.315], [4.667, 6.584, 11.924], [5.21, 1.019, 7.596], [4.855, 8.927, 12.735], [9.981, 0.887, 23.978], [8.266, 0.955, 15.967], [10.045, 2.003, 20.438], [1.232, 3.28, 21.962], [2.984, 4.698, 22.443], [1.231, 2.035, 23.55], [8.237, 7.28, 23.553], [9.992, 5.601, 18.718], [6.483, 4.699, 22.442], [8.219, 3.07, 19.883], [1.644, 9.22, 18.004], [8.17, 8.218, 19.764], [9.398, 2.634, 14.845], [4.75, 8.151, 16.456], [6.558, 4.415, 20.324], [8.243, 8.529, 21.97], [6.459, 1.886, 19.86], [1.233, 5.808, 22.162], [9.984, 9.944, 22.456], [1.235, 8.53, 21.97], [2.984, 0.237, 18.124], [1.18, 6.702, 18.107], [9.987, 8.576, 23.932], [2.983, 8.578, 23.926], [8.233, 2.033, 23.548], [2.981, 3.33, 23.918], [3.318, 7.317, 15.322], [4.838, 3.121, 19.87], [9.982, 3.329, 23.923], [4.732, 0.56, 22.159], [9.93, 9.799, 20.105], [6.313, 1.158, 13.884], [6.427, 7.097, 19.843], [3.021, 4.251, 20.298], [6.524, 5.637, 18.396], [1.468, 2.813, 19.896], [4.734, 5.812, 22.155], [10.012, 7.227, 20.024], [6.48, 3.329, 23.914], [3.297, 1.82, 19.498], [2.981, 9.946, 22.452], [7.988, 7.863, 16.253], [2.988, 6.135, 23.971], [5.554, 1.318, 17.291], [8.235, 0.556, 22.164], [9.732, 4.55, 20.381], [2.962, 9.651, 20.203], [2.926, 7.046, 20.122], [2.982, 0.89, 23.974], [6.387, 6.643, 16.576], [1.23, 0.558, 22.165], [4.73, 3.286, 21.959], [6.482, 9.947, 22.451], [8.356, 6.784, 18.185], [6.484, 6.136, 23.97], [7.94, 7.337, 14.135], [8.238, 3.28, 21.962], [8.235, 5.809, 22.159], [6.654, 0.308, 18.528], [4.607, 8.201, 19.877], [4.731, 2.035, 23.544], [4.736, 7.282, 23.549], [9.983, 6.134, 23.975], [9.984, 4.695, 22.447], [0.96, 1.075, 18.692], [1.234, 7.281, 23.554], [4.944, 4.342, 18.314], [6.485, 8.578, 23.923], [4.831, 9.538, 18.34], [4.734, 8.534, 21.967], [6.48, 0.889, 23.972], [1.351, 8.183, 19.763], [2.871, 1.886, 16.764], [2.912, 5.396, 18.395], [3.178, 3.036, 16.156], [8.205, 4.302, 18.273], [3.898, 2.913, 15.11], [4.701, 2.076, 12.106], [3.543, 9.859, 16.206], [7.186, 9.609, 13.493], [6.586, 9.648, 20.3], [1.186, 8.682, 14.076], [4.785, 0.995, 15.424], [9.882, 7.614, 16.152], [2.974, 7.796, 13.21], [0.97, 4.111, 18.546], [2.79, 4.143, 16.587], [1.756, 7.064, 11.697], [1.352, 8.102, 16.192], [8.843, 1.802, 15.384], [4.419, 7.006, 18.116], [8.174, 1.05, 9.976], [6.327, 9.149, 15.54]]}, "structure_after_r2SCAN": {"cell_angstrom": [10.5, 10.5, 29.0], "elements": "O O O Si O O Si O O Si Si Si O O Si Si O Si O Si O Si Si Si O O Si O Si O O O Si Si O O Si O O Si O O Si O O O O O O O O O O Si O Si Si O O Si O O O O O O O O Si O O O O O O O Hf Hf Hf Hf Hf Hf O Hf O Hf O O O O Hf O Hf O O O Hf O O Hf O O O O O O Hf Hf O O O O Hf Hf O O O O O O O O O O Hf O O O O O Hf Hf Hf Hf O Hf O Hf O O O O O Hf O Tm C O O O O Tm O O Tm O Tm O O O Tm C O Tm O", "tags": "100100001000001110111101111100100010100001000010111100110001100001110101211222212111111212221122221122111111212121212111212221212211222212121221111111111111111111111", "positions_angstrom": [[1.158, 0.257, 12.826], [1.394, 6.51, 7.28], [8.62, 4.161, 5.022], [0.221, 9.486, 13.184], [8.257, 10.079, 8.562], [5.277, 7.773, 5.494], [3.845, 8.242, 6.062], [9.301, 0.424, 6.46], [5.232, 8.312, 10.015], [4.896, 7.31, 8.773], [1.675, 0.043, 8.648], [8.517, 4.153, 8.15], [9.757, 8.275, 7.194], [2.667, 0.768, 7.611], [0.318, 7.413, 11.098], [6.379, 1.592, 12.21], [6.967, 0.259, 11.482], [6.628, 7.547, 6.348], [4.136, 6.032, 9.389], [1.091, 1.026, 11.38], [3.913, 2.271, 9.664], [8.264, 6.653, 12.499], [4.367, 3.67, 6.065], [5.626, 7.956, 11.53], [8.153, 9.238, 17.586], [7.597, 5.211, 12.287], [7.37, 4.238, 11.003], [10.306, 8.867, 11.711], [2.022, 5.938, 5.897], [6.277, 7.185, 7.915], [9.712, 6.46, 11.838], [3.202, 4.806, 5.93], [3.911, 0.792, 6.6], [8.727, 9.536, 7.112], [6.548, 2.324, 9.337], [3.847, 7.892, 7.666], [10.23, 0.811, 18.934], [3.892, 2.138, 5.642], [4.679, 3.568, 7.654], [0.535, 7.675, 8.0], [0.061, 2.708, 6.191], [7.423, 2.776, 11.734], [7.195, 4.681, 5.693], [7.486, 8.92, 6.28], [1.434, 8.998, 8.244], [0.747, 5.16, 5.18], [8.851, 1.249, 18.18], [3.81, 9.864, 5.819], [0.088, 7.212, 9.5], [10.09, 1.378, 11.028], [7.244, 7.775, 11.713], [2.132, 2.245, 11.65], [7.202, 4.192, 7.23], [10.064, 4.243, 5.842], [5.917, 4.639, 10.477], [4.527, 5.339, 10.786], [5.148, 2.332, 8.583], [7.341, 6.294, 5.631], [0.371, 0.977, 8.447], [3.598, 2.655, 11.186], [1.909, 0.114, 10.247], [2.702, 7.331, 5.308], [9.688, 4.899, 7.293], [8.979, 2.593, 8.267], [5.714, 4.137, 5.215], [9.405, 9.756, 14.075], [3.53, 4.278, 11.405], [8.361, 4.541, 9.732], [9.943, 1.676, 7.315], [4.773, 6.554, 11.884], [5.21, 1.019, 7.596], [5.043, 8.89, 12.703], [10.218, 0.96, 23.545], [8.487, 2.327, 15.499], [10.26, 2.065, 19.995], [1.469, 3.353, 21.529], [3.221, 4.77, 22.01], [1.468, 2.107, 23.116], [8.474, 7.352, 23.12], [10.225, 5.72, 18.155], [6.721, 4.771, 22.009], [8.488, 3.174, 19.416], [1.831, 9.243, 17.654], [8.401, 8.258, 19.407], [9.59, 4.191, 14.644], [5.008, 8.164, 16.169], [6.78, 4.465, 19.89], [8.48, 8.601, 21.537], [6.746, 1.922, 19.453], [1.47, 5.88, 21.729], [10.221, 10.016, 22.023], [1.472, 8.602, 21.536], [3.198, 0.26, 17.747], [1.55, 6.71, 17.824], [10.224, 8.648, 23.499], [3.22, 8.65, 23.493], [8.47, 2.105, 23.115], [3.218, 3.403, 23.485], [3.487, 7.267, 15.16], [5.081, 3.069, 19.432], [10.219, 3.401, 23.49], [4.969, 0.632, 21.726], [10.144, 9.882, 19.728], [6.56, 1.122, 13.755], [6.636, 7.144, 19.576], [3.258, 4.267, 19.868], [6.673, 5.676, 18.078], [1.666, 2.873, 19.461], [4.972, 5.884, 21.722], [10.265, 7.303, 19.543], [6.718, 3.401, 23.48], [3.491, 1.853, 19.088], [3.218, 10.018, 22.019], [8.28, 7.788, 15.999], [3.225, 6.207, 23.538], [5.56, 1.28, 17.079], [8.472, 0.628, 21.73], [9.95, 4.65, 19.908], [3.213, 9.71, 19.785], [3.196, 7.081, 19.801], [3.22, 0.962, 23.541], [6.632, 6.684, 16.214], [1.468, 0.63, 21.732], [4.967, 3.358, 21.526], [6.719, 10.019, 22.018], [8.437, 6.797, 17.958], [6.722, 6.208, 23.537], [8.194, 7.325, 13.957], [8.476, 3.353, 21.528], [8.472, 5.881, 21.726], [6.908, 0.332, 18.142], [4.855, 8.185, 19.509], [4.968, 2.108, 23.11], [4.973, 7.354, 23.116], [10.22, 6.206, 23.542], [10.221, 4.768, 22.014], [1.191, 1.111, 18.279], [1.472, 7.353, 23.121], [5.179, 4.267, 17.876], [6.723, 8.65, 23.49], [5.089, 9.438, 17.925], [4.971, 8.606, 21.534], [6.717, 0.961, 23.539], [1.621, 8.201, 19.408], [3.027, 1.904, 16.304], [3.186, 5.332, 17.966], [3.34, 3.059, 15.714], [8.411, 4.344, 17.795], [4.087, 2.956, 14.684], [4.816, 2.002, 12.073], [3.736, 9.848, 15.861], [7.408, 9.591, 13.352], [6.826, 9.728, 19.88], [1.275, 8.503, 13.956], [4.902, 1.006, 15.116], [10.11, 7.023, 16.159], [3.117, 7.759, 13.066], [1.176, 4.147, 18.102], [2.946, 4.165, 16.147], [1.828, 7.154, 11.555], [1.538, 7.939, 16.004], [9.036, 3.259, 15.072], [4.75, 6.899, 17.803], [8.268, 1.092, 9.924], [6.56, 9.188, 15.318]]}, "notes_on_the_results": {"known_limit": "Where our DFT code holds a lanthanide's 4f shell in the core, it uses pslibrary's PAW files with an added f projector. That projector was set by agreement with VASP, so a repeat in VASP isn't wholly independent. "}, "run_times": ["melt and quench of 2 cells with the learned potential PET-MAD, 64 runs (165 atoms): 2,733 to 6,020 s each on 4 vCPUs (AMD EPYC).", "r²SCAN relaxation in our DFT code, 126 runs (165 atoms): 150 to 1,183 s each on 16 vCPUs (AMD EPYC, Intel Xeon).", "HSE06 single point in our DFT code, 4 runs (165 atoms): 540 to 1,807 s each on 16 vCPUs (AMD EPYC, Intel Xeon)."]}